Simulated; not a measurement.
{"title": "On bare β-Ga₂O₃(010), one Ga atom takes 3 Cl and then 2 CH₃CN", "sort": "ligand addition", "process": "A model of a step in thermal atomic layer etching. Materials and reagents are varied systematically, so this pair needn't be a known or workable etch.", "surface": "bare β-Ga₂O₃(010). The reacting atom is one of the top Ga atoms, chosen for its low coordination. It starts with 3 O as neighbours.", "notation": "Each energy is that of its equation's right side less the left, so it's negative where energy is released. What isn't in square brackets is a gas.", "series": [{"series": "On oxides, a metal atom takes 3 Cl and then 2 CH₃CN", "what_changes": "the surface", "here": "bare β-Ga₂O₃(010)"}, {"series": "On bare β-Ga₂O₃(010), one Ga atom takes 3 Cl and then 2 of a neutral base", "what_changes": "the ligand", "here": "CH₃CN"}, {"series": "On bare β-Ga₂O₃(010), one Ga atom takes 3 Cl and then one CH₃CN after another", "what_changes": "their number", "here": 2}], "method": {"slab": "The slab was cut from the bulk crystal, with 6 planes, of which the lowest 2 are held. Its back is bare and relaxed. For this record DFT relaxed all but the 40 held atoms of the slab's 120 (Ga₄₈O₇₂), in a periodic cell of 11.59 by 12.21 Å at 104° (1.37 nm²) that is 27.5 Å high.", "dft": "Plane-wave PAW DFT in our DFT code, with a cutoff of 570 eV (around which the plane waves fade out), the Γ point alone, Gaussian smearing of 0.02 eV and a dipole correction. Each gas is one molecule in a box, at the same cutoff. Structures were converged on r²SCAN+rVV10's own forces, to 0.03 eV/Å unless a doubt says otherwise, by our optimiser, in which a learned potential only chooses the next point. Each energy is then a single point with a search for lower electronic states, magnetic ones included. The values in HSE06-D3(BJ), rev-vdW-DF2, RPBE and ωB97M-V are such single points on r²SCAN+rVV10's structures, and not those methods' own minima or saddles. RPBE has no dispersion term, so can put a state that dispersion binds, as it does a large adsorbed molecule, far too high.", "search": "Each changed surface was searched with the potential PET-MAD-S 1.6, learned from r²SCAN without spin, with D3(BJ) added, in 576 to 864 relaxations from random starts, short hot dynamics, ligands placed anew, hops of anions and hops of protons. Only forms in which every ligand is whole and bonded to the reacting atom, and no other metal atom has moved by over 1.6 Å, were counted. Those counts include a deeper search, from new starts and with more moves of anions, for the surface with 3 Cl and 1 CH₃CN on its Ga atom and 3 H on its O atoms, the surface with 3 Cl and 2 CH₃CN on its Ga atom and 3 H on its O atoms and the surface without its Ga atom and with 3 H in its place. Some of its starts had the Cl and OH where other ligands' searches had put them. The vacancy was also searched without the limit on moves, which gained 0.1 eV at most. Molecules' shapes and spins were searched with the learned potential OrbMol-v2. DFT relaxed the lowest one or few of each, and its own lowest is given. A lower form may exist.", "crystal": "The bulk crystal is Ga₂O₃ in the space group C2/m, relaxed in r²SCAN+rVV10, with a 7×7×4 mesh of k-points."}, "known_errors": ["This sort of step hasn't been checked against measurements on surfaces.", "A search with twice the effort and another seed led DFT to a form of one of the changed surfaces over 0.1 eV lower in 11 of 46 repeated cases (by up to 1.33 eV). Those repeats were made without any deeper search. On halides, slabs with 1.5 to 2.1 times the atoms changed 12 cases' energies by 0.076 eV on average (2.1% of their mean size), and by at most 0.22. VASP, on the same structures and where it found the same total moments, changed 26 cases' energies by 0.035 eV on average (1.3% of their mean size), and by at most 0.18. A finer k-mesh changed 24 cases' energies by 0.007 eV on average (0.2% of their mean size), and by at most 0.08.", "With two or more ligands on the atom, one search alone can miss a far lower form. ", "Molecules and crystals passed our check of the changes between like cases, against measured or tabulated enthalpies, which include the vibrations that these energies lack. r²SCAN+rVV10's mean errors, with their shares of the enthalpies' mean size, were 0.17 eV (5%) for 19 sublimations of halides, 0.10 eV (9%) for 13 gaseous dimers and adducts, 0.31 eV (33%) for 9 gas reactions that each exchange two to four F for Cl (half of it from InF₃ alone) and 0.33 eV (35%) for 4 reactions that form gaseous acetylacetonates. In the first two groups its values mostly lie above the enthalpies. On r²SCAN+rVV10's structures the four shares were 4, 8, 50 and 52% in HSE06-D3(BJ); 11, 10, 39 and 46% in rev-vdW-DF2; 43, 42, 41 and 53% in RPBE; 4, 5, 35 and 24% in ωB97M-V.", "Energies are electronic ones, extrapolated to no smearing, with no zero-point, thermal or entropy terms and no spin–orbit coupling. They hold for this slab and coverage, and the slab's size wasn't varied for this case.", "These are differences between minima. No barrier was calculated, nor any decomposition of the ligands, and each gas is the one written molecule, though some would condense or form larger ones."], "values": [{"quantity": "energy to take up the last ligand", "definition": "[the surface with 3 Cl and 1 CH₃CN on its Ga atom and 3 H on its O atoms] + CH₃CN → [the surface with 3 Cl and 2 CH₃CN on its Ga atom and 3 H on its O atoms]", "eV": {"r²SCAN+rVV10": -0.67, "HSE06-D3(BJ)": -0.57, "rev-vdW-DF2": -0.49, "RPBE": 0.39, "ωB97M-V": -0.7}, "agreement": "The 4 methods with dispersion agree on the sign, and span 0.21 eV, or 31% of r²SCAN+rVV10's value. RPBE, without dispersion, has the opposite sign to r²SCAN+rVV10."}, {"quantity": "energy for the atom to leave with its ligands", "definition": "[the surface with 3 Cl and 2 CH₃CN on its Ga atom and 3 H on its O atoms] → [the surface without its Ga atom and with 3 H in its place] + GaCl₃(CH₃CN)₂", "eV": {"r²SCAN+rVV10": 3.52, "HSE06-D3(BJ)": 3.52, "rev-vdW-DF2": 2.92, "RPBE": 0.75, "ωB97M-V": 3.48}, "agreement": "The 4 methods with dispersion agree on the sign, and span 0.60 eV, or 17% of r²SCAN+rVV10's value. RPBE, without dispersion, has the same sign as r²SCAN+rVV10."}, {"quantity": "energy of the whole removal from this site", "definition": "[the starting surface] + 3 HCl + 2 CH₃CN → [the surface without its Ga atom and with 3 H in its place] + GaCl₃(CH₃CN)₂", "eV": {"r²SCAN+rVV10": -5.13, "HSE06-D3(BJ)": -5.12, "rev-vdW-DF2": -4.71, "RPBE": -4.47, "ωB97M-V": -5.03}, "agreement": "The 4 methods with dispersion agree on the sign, and span 0.42 eV, or 8% of r²SCAN+rVV10's value. RPBE, without dispersion, has the same sign as r²SCAN+rVV10."}, {"quantity": "energy of the whole removal from the bulk crystal", "definition": "[one Ga atom's share of the bulk crystal] + 3 HCl + 2 CH₃CN → GaCl₃(CH₃CN)₂ + 1.5 H₂O", "eV": {"r²SCAN+rVV10": -1.15, "HSE06-D3(BJ)": -1.24, "rev-vdW-DF2": -1.18, "RPBE": -1.55, "ωB97M-V": -1.1}, "agreement": "The 4 methods with dispersion agree on the sign, and span 0.14 eV, or 12% of r²SCAN+rVV10's value. RPBE, without dispersion, has the same sign as r²SCAN+rVV10."}], "notes": ["In the search for the surface with 3 Cl and 1 CH₃CN on its Ga atom and 3 H on its O atoms, the learned potential met a form 1.19 eV below its own lowest, in which a ligand was no longer bonded to the reacting atom, and which DFT didn't calculate (DFT met a form 0.25 eV lower in which a ligand was no longer bonded to the reacting atom). That form was passed over, so the state may be metastable.", "With 3 Cl and 1 CH₃CN, 1 of the surface's own O has changed site. That state's energy includes this, on which the methods can differ much.", "With 3 Cl and 1 CH₃CN, the Ga atom has moved 2.8 Å from its site, and is already partly removed.", "In the search for the surface with 3 Cl and 2 CH₃CN on its Ga atom and 3 H on its O atoms, the learned potential met a form 1.10 eV below its own lowest, in which a ligand was no longer bonded to the reacting atom, and which DFT didn't calculate. That form was passed over, so the state may be metastable.", "With 3 Cl and 2 CH₃CN, 1 of the surface's own O has changed site. That state's energy includes this, on which the methods can differ much.", "With 3 Cl and 2 CH₃CN, the Ga atom has moved 2.8 Å from its site, and is already partly removed.", "Around the vacancy, 1 of the surface's own O has changed site. That state's energy includes this, on which the methods can differ much."], "states": {"about": "All of these are r²SCAN+rVV10's, unless a key names another method. An atom's number is its place in the cell, and a bonded neighbour is any atom within about 1.3 times the sum of the covalent radii. A slab's gap and edges are those of the whole thin slab at its k-points, surface states and underside included, so they aren't the material's own. Where a molecule has no bound empty level, its LUMO is a state of its box. The dipole is the whole cell's, and is positive where its positive end is on top. Numbers differ from state to state. Positions are those of the reacting atom, its ligands and their bonded neighbours, or of the atoms around a vacancy, with the vacuum along +z.", "each": [{"state": "the starting surface", "formula": "Ga₄₈O₇₂", "bonded_neighbours_Å": {"Ga104": "O111 1.73, O116 1.79, O98 1.83"}, "bonds_that_tie_it_to_the_surface_Å": {"Ga104": [1.73, 1.79, 1.83]}, "bader_charges_e": {"Ga104": 1.85}, "gap_eV": {"r²SCAN+rVV10": 1.92, "HSE06-D3(BJ)": 3.11}, "band_edges_from_the_vacuum_eV": {"r²SCAN+rVV10": {"highest_filled": -6.41, "lowest_empty": -4.48}, "HSE06-D3(BJ)": {"highest_filled": -7.19, "lowest_empty": -4.08}}, "dipole_e_Å": 0.0, "positions_Å": "O98 4.44 11.78 12.22; Ga104 4.29 10.41 13.43; O111 2.68 9.92 13.80; O116 5.84 9.57 13.76"}, {"state": "the surface with 3 Cl and 1 CH₃CN on its Ga atom and 3 H on its O atoms", "formula": "Ga₄₈C₂H₆NO₇₂Cl₃", "other_starts_relaxed_by_dft_lie_higher_by_eV": [0.04, 0.12, 0.25], "bonded_neighbours_Å": {"Ga104": "O116 1.82, N125 1.99, Cl132 2.14, Cl123 2.44, Cl131 2.47", "H121": "O111 0.97", "H122": "O98 0.99", "H124": "O118 1.03"}, "bonds_that_tie_it_to_the_surface_Å": {"Ga104": [1.82]}, "ligands'_bonds_to_metal_atoms_Å": ["Cl: Cl123–Ga102 2.25, Cl123–Ga104 2.44", "CH₃CN: N125–Ga104 1.99", "Cl: Cl131–Ga104 2.47, Cl131–Ga108 2.32", "Cl: Cl132–Ga104 2.14"], "rise_from_its_starting_place_Å": 2.19, "bader_charges_e": {"Ga104": 1.83, "Cl123": -0.61, "N125": -1.41, "Cl131": -0.62, "Cl132": -0.58, "sum over the ligands": -1.71}, "gap_eV": {"r²SCAN+rVV10": 2.0, "HSE06-D3(BJ)": 3.19}, "dipole_e_Å": 0.48}, {"state": "the surface with 3 Cl and 2 CH₃CN on its Ga atom and 3 H on its O atoms", "formula": "Ga₄₈C₄H₉N₂O₇₂Cl₃", "other_starts_relaxed_by_dft_lie_higher_by_eV": [0.2, 0.4, 0.54], "bonded_neighbours_Å": {"Ga104": "O116 1.88, N125 2.09, N133 2.14, Cl123 2.20, Cl131 2.38, Cl124 2.58", "H121": "O109 0.97", "H122": "O98 0.97", "H132": "O118 1.01"}, "bonds_that_tie_it_to_the_surface_Å": {"Ga104": [1.88]}, "ligands'_bonds_to_metal_atoms_Å": ["Cl: Cl123–Ga104 2.20", "Cl: Cl124–Ga102 2.21, Cl124–Ga104 2.58", "CH₃CN: N125–Ga104 2.09", "Cl: Cl131–Ga104 2.38, Cl131–Ga108 2.34", "CH₃CN: N133–Ga104 2.14"], "rise_from_its_starting_place_Å": 2.26, "bader_charges_e": {"Ga104": 1.87, "Cl123": -0.61, "Cl124": -0.6, "N125": -1.42, "Cl131": -0.6, "N133": -1.39, "sum over the ligands": -1.7}, "gap_eV": {"r²SCAN+rVV10": 2.02, "HSE06-D3(BJ)": 3.21}, "band_edges_from_the_vacuum_eV": {"r²SCAN+rVV10": {"highest_filled": -5.81, "lowest_empty": -3.8}, "HSE06-D3(BJ)": {"highest_filled": -6.64, "lowest_empty": -3.43}}, "dipole_e_Å": 0.45, "positions_Å": "O98 4.38 11.82 12.26; Ga102 7.10 13.02 13.78; Ga104 5.84 9.94 15.69; Ga108 5.68 7.96 13.48; O109 8.69 13.99 13.68; O116 6.14 9.78 13.84; O118 5.99 6.05 13.72; H121 9.25 13.90 14.47; H122 4.95 11.36 12.90; Cl123 5.72 10.13 17.88; Cl124 7.34 12.04 15.74; N125 4.27 11.30 15.46; C126 3.48 11.94 15.99; C127 2.51 12.67 16.75; H128 2.59 13.73 16.49; H129 2.72 12.52 17.81; H130 1.51 12.31 16.50; Cl131 4.37 8.09 15.41; H132 6.97 5.94 13.95; N133 7.46 8.56 15.96; C134 8.52 8.13 16.05; C135 9.85 7.59 16.17; H136 9.99 6.79 15.44; H137 10.00 7.20 17.18; H138 10.57 8.40 16.00"}, {"state": "CH₃CN", "formula": "C₂H₃N", "bader_charges_e": {"N1": -1.26}}, {"state": "the surface without its Ga atom and with 3 H in its place", "formula": "Ga₄₇H₃O₇₂", "other_starts_relaxed_by_dft_lie_higher_by_eV": [0.09, 0.23], "bonded_neighbours_Å": {"H120": "O98 0.98", "H121": "O110 0.97", "H122": "O115 0.97", "O98": "H120 0.98, Ga64 1.88, Ga88 1.96", "O115": "H122 0.97, Ga107 1.87, Ga86 2.17", "Ga85": "O99 1.89, O71 1.91, O93 1.95, O75 1.95, O114 1.97", "Ga88": "O109 1.82, O70 1.94, O98 1.96, O96 1.98, O113 2.21", "Ga86": "O111 1.84, O72 1.92, O94 2.00, O100 2.02, O115 2.17", "Ga101": "O109 1.77, O112 1.84, O99 1.89, O110 1.98", "O110": "H121 0.97, Ga103 1.92, Ga101 1.98", "Ga103": "O111 1.78, O97 1.87, O114 1.88, O110 1.92"}, "gap_eV": {"r²SCAN+rVV10": 1.98, "HSE06-D3(BJ)": 3.16}, "dipole_e_Å": 0.21, "positions_Å": "Ga85 4.27 -1.89 12.07; Ga86 -1.05 -1.86 12.46; Ga88 6.83 1.89 12.49; O98 7.34 0.01 12.24; Ga101 4.10 1.10 13.76; Ga103 1.73 -1.05 13.75; O110 2.80 0.09 14.86; O115 -2.55 -2.35 13.94; H120 8.28 -0.10 12.50; H121 2.26 0.84 15.15; H122 -1.97 -2.25 14.71"}, {"state": "GaCl₃(CH₃CN)₂", "formula": "GaC₄H₆N₂Cl₃", "bonded_neighbours_Å": {"Ga1": "Cl3 2.16, Cl2 2.17, Cl4 2.17, N11 2.22, N5 2.22"}, "bader_charges_e": {"Ga1": 1.76, "Cl2": -0.62, "Cl3": -0.62, "Cl4": -0.62, "N5": -1.33, "N11": -1.33}, "homo_lumo_gap_eV": {"r²SCAN+rVV10": 5.82, "HSE06-D3(BJ)": 6.59}, "positions_Å": "Ga1 8.42 10.43 10.54; Cl2 9.37 9.12 9.09; Cl3 6.28 10.32 10.85; Cl4 9.61 11.84 11.67; N5 8.11 11.96 8.95; C6 7.96 12.75 8.13; C7 7.77 13.74 7.11; H8 6.71 13.91 6.95; H9 8.22 13.39 6.17; H10 8.25 14.67 7.40; N11 8.73 8.90 12.12; C12 8.89 8.11 12.93; C13 9.10 7.12 13.96; H14 9.75 6.33 13.58; H15 8.14 6.68 14.24; H16 9.55 7.58 14.83"}, {"state": "HCl", "formula": "HCl", "bonded_neighbours_Å": {"H1": "Cl2 1.28"}, "bader_charges_e": {"H1": 0.29, "Cl2": -0.29}}, {"state": "H₂O", "formula": "H₂O", "bonded_neighbours_Å": {"H1": "O2 0.96"}, "bader_charges_e": {"H1": 0.57, "O2": -1.14}}]}, "run_times": ["r²SCAN+rVV10 relaxation in our DFT code, with the learned potential PET-MAD choosing the steps, 16 runs (120 to 138 atoms): 57 to 272 s each on 16 vCPUs (AMD EPYC, Intel Xeon).", "r²SCAN+rVV10 single point in our DFT code, with a search for lower electronic states, 16 runs (120 to 138 atoms): 66 to 210 s each on 16 vCPUs (AMD EPYC, AMD EPYC 9755, Intel Xeon, Intel Xeon 6975P-C, Intel Xeon Platinum 8488C).", "search for low forms with the learned potential PET-MAD and D3(BJ), 26 runs (122 to 150 atoms): 727 to 4,818 s each on 16 vCPUs (AMD EPYC, Intel Xeon).", "search for low forms with the learned potential PET-MAD and D3(BJ) (120 atoms): 2,287 s on 32 vCPUs (AMD EPYC).", "rev-vdW-DF2 single point in our DFT code, with a search for lower electronic states, 5 runs (120 to 138 atoms): 42 to 130 s each on 16 vCPUs (AMD EPYC, Intel Xeon).", "RPBE single point in our DFT code, with a search for lower electronic states, 5 runs (120 to 138 atoms): 30 to 64 s each on 16 vCPUs (AMD EPYC).", "HSE06-D3(BJ) single point in our DFT code, with a search for lower electronic states, 2 runs (120 to 122 atoms): 12 to 14 s each on one H200.", "ωB97M-V single point in our DFT code, with a search for lower electronic states, 2 runs (120 to 122 atoms): 27 to 41 s each on one H200.", "HSE06-D3(BJ) single point in our DFT code, with a search for lower electronic states (132 atoms): 364 s on 16 vCPUs (AMD EPYC).", "ωB97M-V single point in our DFT code, with a search for lower electronic states (132 atoms): 2,115 s on 16 vCPUs (Intel Xeon).", "HSE06-D3(BJ) single point in our DFT code, with a search for lower electronic states, 2 runs (122 to 138 atoms): 21 to 23 s each on one H100.", "ωB97M-V single point in our DFT code, with a search for lower electronic states, 2 runs (122 to 138 atoms): 35 to 44 s each on one H100.", "search for a molecule's low forms with the learned potential OrbMol-v2, 4 runs (2 to 16 atoms): 8 to 65 s each on 8 vCPUs (AMD EPYC).", "r²SCAN+rVV10 relaxation of a molecule in our DFT code, with the learned potential OrbMol-v2 choosing the steps, 4 runs (2 to 16 atoms): 13 to 42 s each on 16 vCPUs (AMD EPYC).", "r²SCAN+rVV10 single point of a molecule in our DFT code, with a search for lower electronic states, 3 runs (2 to 6 atoms): 32 to 62 s each on 8 vCPUs (AMD EPYC, Intel Xeon).", "rev-vdW-DF2 single point of a molecule in our DFT code, with a search for lower electronic states, 3 runs (2 to 6 atoms): 18 to 24 s each on 8 vCPUs (AMD EPYC).", "RPBE single point of a molecule in our DFT code, with a search for lower electronic states, 3 runs (2 to 6 atoms): 9 to 12 s each on 8 vCPUs (AMD EPYC).", "HSE06-D3(BJ) single point of a molecule in our DFT code, with a search for lower electronic states, 3 runs (2 to 6 atoms): 17 to 26 s each on 8 vCPUs (AMD EPYC).", "a run of our DFT code that needed more memory (6 atoms): 226 s on 8 vCPUs (Intel Xeon).", "ωB97M-V single point of a molecule in our DFT code, with a search for lower electronic states (6 atoms): 77 s on 16 vCPUs (AMD EPYC).", "r²SCAN+rVV10 single point of a molecule in our DFT code, with a search for lower electronic states (16 atoms): 110 s on 16 vCPUs (Intel Xeon).", "rev-vdW-DF2 single point of a molecule in our DFT code, with a search for lower electronic states (16 atoms): 32 s on 16 vCPUs (AMD EPYC).", "RPBE single point of a molecule in our DFT code, with a search for lower electronic states (16 atoms): 51 s on 16 vCPUs (Intel Xeon).", "HSE06-D3(BJ) single point of a molecule in our DFT code, with a search for lower electronic states (16 atoms): 12 s on one H100.", "ωB97M-V single point of a molecule in our DFT code, with a search for lower electronic states (16 atoms): 38 s on one H100.", "ωB97M-V single point of a molecule in our DFT code, with a search for lower electronic states, 2 runs (2 to 3 atoms): 60 to 66 s each on 8 vCPUs (AMD EPYC).", "r²SCAN+rVV10 single point of the bulk crystal in our DFT code, with a search for lower electronic states (10 atoms): 12 s on 16 vCPUs (AMD EPYC).", "rev-vdW-DF2 single point of the bulk crystal in our DFT code, with a search for lower electronic states (10 atoms): 10 s on 16 vCPUs (AMD EPYC).", "RPBE single point of the bulk crystal in our DFT code, with a search for lower electronic states (10 atoms): 10 s on 16 vCPUs (AMD EPYC).", "HSE06-D3(BJ) single point of the bulk crystal in our DFT code, with a search for lower electronic states (10 atoms): 19 s on one H100.", "ωB97M-V single point of the bulk crystal in our DFT code, with a search for lower electronic states (10 atoms): 25 s on one H100."]}